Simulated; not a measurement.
{"formula": "LaGa4", "space_group": "I4/mmm", "property": "optical response and colour of a metal", "method": {"name": "r²SCAN", "program": "dft", "known_error": "In our tests on 21 metals, its reflectance near 633 nm missed the measured one by 4 percentage points in the median, but by 19 to 28 in copper, TiN and AuAl₂, and in an earlier test by 38 in VN."}, "notes": ["The spectrum is that of independent particles, without local fields or spin–orbit coupling. The free electrons' damping isn't calculated, but taken as 0.1 eV. The transitions between bands are smeared by 0.1 eV, and their lifetimes, which would smooth peaks and dips, are left out.", "A reflectance is a flat surface's at normal incidence, and the colour is that of its mirror reflection in daylight. They and ε are means over polarisations. The film is free-standing and has that mean ε, and the sunlight is AM1.5G. The sphere is far smaller than the wavelength, and a value for a range is a mean over photon energy.", "r²SCAN misplaces the f levels of La, so the transitions from or to them are unreliable.", "The lowest plasmon is taken as the first energy at which ε₁ rises through zero with an ε₂ under 2, or under 5 if that zero is sharp. The strongest peak of energy loss can lie far higher. Over 8 eV ε₁ often grazes zero, so the plasmon can be many eV wide, and another zero could have counted. Its energy hasn't been tested against measurement."], "values": {"unscreened_plasma_energy_of_free_electrons_eV": 5.18, "least_unscreened_plasma_energy_over_polarisations_eV": 3.04, "polarisation_of_plasmon_and_onset": "across c", "lowest_plasmon_eV": 13.42, "interband_onset_eV": null, "reflectance_percent": {"450 nm": 62, "550 nm": 64, "633 nm": 64, "650 nm": 65}, "permittivity_at_633_nm": {"ε1": -6.8, "ε2": 29}, "interband_ε2": {"0.5 eV": 66, "0.75 eV": 55, "1 eV": 45, "1.25 eV": 45, "1.5 eV": 40, "2 eV": 28, "3 eV": 19, "5 eV": 5.9}, "plasmonic_quality_−ε1/ε2_at_633_nm": 0.23, "colour_CIELAB": {"L*": 84, "a*": 0, "b*": 1, "C*": 1}, "sunlight_absorbed_by_an_opaque_piece_percent": 33, "daylight_through_a_10_nm_film_percent": 15, "width_of_hyperbolic_range_eV": 0.0, "absorption_of_a_small_sphere_in_water_um2_per_um3": {"400 to 700 nm": 11, "700 to 1350 nm": 3.2}, "mean_interband_ε2_from_800_to_2500_nm": 49}, "structure": {"cell": {"a": 4.518, "c": 10.027}, "sites": [["La", "2a", 0, 0, 0], ["Ga", "4d", 0, 0.5, 0.25], ["Ga", "4e", 0, 0, 0.3768]], "relaxed_in": "r²SCAN", "starting_structure": "a calculated one from the Alexandria database"}, "ground_state": {"method": "r²SCAN", "program": "dft", "energy_above_hull_meV_per_atom": 1, "magnetic_order": "none"}, "notes_on_the_results": {"notes": ["The free electrons' plasma energy is 5.18 eV (6.0 across c and 3.0 along c). The plasmon is given for light polarised across c, where the crystal conducts best. With the transitions between bands, the lowest plasmon lies at 13.42 eV, where that polarisation's ε₁ rises through zero and ε₂, with the free electrons' part, is 0.16.", "For light polarised across c, the ε₂ of the transitions between bands is already over 1 at 0.3 eV, the lowest energy that is looked at, so no onset is given. A clear window, in which it stays under 1 just above the plasmon, is looked for only where the plasmon lies under 5 eV.", "At 633 nm, depending on the polarisation, it reflects 65% across c and 62% along c, a contrast of 3 points.", "The absorption of a small sphere of it in water has no strong, clear peak between 0.5 and 5 eV, but rises to 75 μm² per μm³ by 5 eV. The sphere's plasmon needs ε₁ near −3.5 and a small ε₂.", "From 0.42 eV to 1.63 eV, ε₁ is negative for one polarisation and positive for another. But to count as hyperbolic it has to be larger in size than ε₂ in both, and no such range is 0.05 eV wide. Within that stretch it comes nearest at 0.89 eV, where ε is −30 + 58i across c and 21 + 41i along c."]}, "run_times": {"this_property": ["r²SCAN single point with independent-particle optics (5 atoms, 600 k-points, 42 empty bands): 6.2 min on 4 vCPUs (AMD EPYC)."]}}